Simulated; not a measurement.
{"material": "amorphous Hf₈₀Y₂₀ oxynitride with 47% N", "family": "amorphous high-κ oxides", "design": {"base": "Hf", "second": "Y", "second_percent": 20, "third": null, "third_percent": 0, "fourth": null, "fourth_percent": 0, "nitrogen": 47}, "nominal_atomic_percent": {"Hf": 31.52, "N": 28.48, "O": 32.12, "Y": 7.88}, "method": "One cell of this glass, which learned potentials quenched from the melt and DFT then relaxed. One cell's values scatter about the glass's. Springs kept the hot anions from pairing. So fast a quench leaves more disorder than a real glass has, and the composition may really crystallise or unmix. VASP then calculated the cells in r²SCAN+rVV10 at one k-point, without spin. A cell counts as relaxed if no force is over 0.15 eV/Å. A learned potential proposes how the ions follow a strain or a field, and directions in which it slides are pinned. That can leave one cell's modulus a fifth too high. The moduli are Voigt's averages, an upper bound. Neighbours are counted within 1.32 times the cation's usual distance to its three nearest anions, and their means are over the cations. The mean bond length averages each kind of bond's median. The formation energy is from the elements' crystals and molecules, whose runs had their own cutoff and k-meshes, with no correction. The electrons' responses are plain r²SCAN's. The spectrum is of independent electrons on a finer mesh, with the empty bands raised by HSE06's shift. Tauc's line is fitted where α is 30,000 to 200,000 per cm, and no gap is given where it ends well below the cells' lowest transitions. The index is at 633 nm, from ε∞ in a finite field, with that spectrum's dispersion.", "check_against_measurements": {"summary": "Against measurements on dense films and bulk glasses of oxides and oxynitrides, this method's mean error, and its root-mean-square error in a change, were: density 1% low and 5% (45 cases); Young's modulus 18% low and 21% (29 cases); index 1% high and 3% (34 cases); dielectric constant κ 3% low and 37% (76 cases); Tauc gap 13% low and 23% (31 cases, and 1 with no value). Over amorphous materials of all sorts, they were 1% high and 2% for 50 bond lengths, and 1% high and 13% for 53 coordination numbers. No formation energy or thermal conductivity was compared.", "properties": {"density": {"bar": "met", "least_change_taken_as_resolved": "12%"}, "Young's modulus": {"bar": "missed, with an error in a change of 21% (23% among films), against a bar of 11% and 64% for predicting no change", "least_change_taken_as_resolved": "26%"}, "refractive index": {"bar": "missed, with an error in a change of 4.1% among films, against a bar of 3.5% and 19% for predicting no change", "least_change_taken_as_resolved": "7%"}, "dielectric constant κ": {"bar": "missed, with an error in a change of 37% (45% among films), against a bar of 15% and 90% for predicting no change", "least_change_taken_as_resolved": "57%"}, "Tauc gap": {"bar": "missed, with an error in a change of 23%, against a bar of 9% and 39% for predicting no change", "least_change_taken_as_resolved": "26%"}, "mean bond length": {"bar": "missed, with an error in a change of 2.7% among films, against a bar of 2% and 22% for predicting no change", "least_change_taken_as_resolved": "4%"}, "mean coordination number": {"bar": "missed, with an error in a change of 13% (15% among films), against a bar of 10% and 69% for predicting no change", "least_change_taken_as_resolved": "17%"}}}, "atoms_in_the_cell": {"Hf": 31, "N": 28, "O": 32, "Y": 8}, "density_g_per_cm3": 8.958, "youngs_modulus_gpa": 150.968, "mean_coordination": 5.846, "mean_bond_length_angstrom": 2.166, "formation_energy_ev_per_atom": -2.786, "bulk_modulus_gpa": 126.273, "shear_modulus_gpa": 58.032, "failures": [], "structure_from_the_learned_potential": {"cubic_cell_side_angstrom": 10.988, "positions_angstrom": {"Hf": [[7.535, 0.803, 1.821], [4.793, 3.014, 1.475], [9.098, 3.806, 10.476], [2.465, 0.025, 1.237], [0.18, 4.231, 8.427], [10.299, 5.812, 2.463], [2.254, 5.77, 4.13], [10.353, 8.709, 1.366], [3.589, 1.904, 9.787], [2.049, 2.595, 2.872], [1.925, 2.5, 6.597], [0.81, 2.179, 10.834], [7.818, 6.374, 4.795], [9.988, 1.343, 7.629], [5.198, 6.209, 2.728], [1.277, 10.424, 8.651], [7.551, 8.854, 3.06], [10.432, 3.498, 4.552], [4.441, 8.031, 5.489], [4.461, 10.962, 6.809], [7.774, 6.769, 0.34], [7.655, 3.973, 2.631], [5.369, 9.68, 0.784], [1.887, 7.655, 7.339], [10.449, 8.3, 4.755], [7.279, 4.697, 7.883], [10.396, 0.589, 3.141], [8.501, 10.016, 9.776], [7.584, 1.902, 5.035], [4.877, 0.486, 3.85], [6.593, 1.614, 9.762]], "N": [[1.977, 0.555, 10.139], [9.197, 7.563, 2.711], [2.68, 2.778, 0.736], [7.003, 10.904, 10.958], [7.771, 8.791, 8.434], [6.377, 7.753, 1.482], [0.889, 0.721, 7.051], [4.08, 9.923, 4.893], [0.563, 1.308, 1.657], [9.1, 4.958, 4.021], [8.415, 8.558, 5.009], [0.772, 4.324, 3.092], [2.293, 3.119, 8.561], [6.203, 10.415, 2.669], [0.289, 9.848, 3.822], [5.152, 2.986, 10.388], [10.295, 2.409, 9.388], [9.398, 5.157, 8.908], [6.206, 2.216, 3.148], [9.193, 8.203, 10.733], [3.647, 1.601, 5.824], [3.641, 3.995, 2.974], [8.755, 5.109, 1.157], [6.479, 5.068, 3.97], [10.774, 3.295, 6.641], [9.011, 10.376, 2.11], [3.05, 0.81, 3.069], [8.989, 2.242, 3.472]], "O": [[5.943, 4.727, 1.468], [0.375, 6.619, 4.185], [0.274, 4.209, 10.881], [4.228, 6.107, 4.671], [6.225, 0.521, 5.655], [3.183, 5.989, 10.386], [5.595, 9.121, 6.861], [7.981, 0.636, 8.398], [7.823, 2.503, 0.678], [2.503, 4.315, 5.623], [3.904, 7.12, 7.45], [7.632, 3.21, 9.144], [5.355, 4.684, 7.336], [3.133, 6.544, 2.328], [7.433, 3.355, 6.278], [4.376, 0.612, 0.526], [1.385, 5.833, 7.961], [6.079, 7.69, 4.156], [1.483, 8.445, 9.163], [8.997, 0.736, 5.858], [10.916, 8.161, 6.77], [10.273, 10.519, 8.879], [3.554, 9.328, 1.592], [4.548, 8.769, 10.167], [6.886, 6.18, 9.568], [0.786, 1.805, 4.424], [2.769, 9.796, 7.265], [4.989, 0.839, 8.622], [7.925, 6.276, 6.771], [1.065, 9.553, 0.779], [0.576, 6.895, 1.218], [2.366, 7.693, 5.334]], "Y": [[2.56, 7.981, 0.147], [4.776, 3.947, 5.139], [5.709, 7.852, 8.668], [7.661, 9.985, 6.589], [1.96, 10.703, 5.029], [3.531, 5.053, 8.494], [2.102, 5.012, 0.944], [9.425, 7.311, 8.317]]}}, "structure_relaxed_by_dft": {"cubic_cell_side_angstrom": 10.984, "positions_angstrom": {"Hf": [[7.55, 0.791, 1.809], [4.793, 2.993, 1.413], [9.077, 3.793, 10.476], [2.5, 0.059, 1.256], [0.205, 4.232, 8.465], [10.303, 5.818, 2.445], [2.251, 5.793, 4.115], [10.359, 8.715, 1.335], [3.565, 1.919, 9.727], [2.065, 2.629, 2.901], [1.91, 2.49, 6.557], [0.802, 2.159, 10.859], [7.814, 6.361, 4.816], [9.97, 1.354, 7.628], [5.171, 6.173, 2.709], [1.257, 10.417, 8.665], [7.538, 8.826, 3.056], [10.427, 3.516, 4.575], [4.457, 8.008, 5.482], [4.466, 10.928, 6.827], [7.762, 6.731, 0.329], [7.65, 3.969, 2.644], [5.389, 9.671, 0.771], [1.889, 7.666, 7.332], [10.424, 8.301, 4.726], [7.29, 4.701, 7.885], [10.392, 0.609, 3.167], [8.491, 10.001, 9.781], [7.558, 1.879, 5.037], [4.891, 0.448, 3.838], [6.584, 1.614, 9.747]], "N": [[1.987, 0.563, 10.149], [9.231, 7.593, 2.706], [2.685, 2.777, 0.733], [7.002, 10.903, 10.951], [7.769, 8.751, 8.451], [6.38, 7.753, 1.466], [0.881, 0.71, 7.064], [4.082, 9.89, 4.896], [0.593, 1.331, 1.707], [9.097, 4.971, 4.011], [8.38, 8.552, 5.009], [0.77, 4.343, 3.089], [2.27, 3.145, 8.546], [6.241, 10.407, 2.649], [0.282, 9.871, 3.863], [5.114, 3.041, 10.304], [10.279, 2.386, 9.414], [9.388, 5.156, 8.942], [6.204, 2.207, 3.201], [9.183, 8.169, 10.716], [3.639, 1.576, 5.862], [3.679, 4.023, 2.925], [8.751, 5.094, 1.166], [6.472, 5.074, 3.954], [10.724, 3.276, 6.68], [9.052, 10.396, 2.054], [3.048, 0.831, 3.103], [8.992, 2.257, 3.48]], "O": [[5.95, 4.724, 1.451], [0.386, 6.638, 4.158], [0.274, 4.201, 10.863], [4.221, 6.088, 4.661], [6.205, 0.497, 5.652], [3.187, 6.009, 10.38], [5.593, 9.094, 6.869], [7.953, 0.617, 8.41], [7.723, 2.519, 0.672], [2.466, 4.271, 5.553], [3.888, 7.122, 7.446], [7.644, 3.185, 9.108], [5.37, 4.762, 7.312], [3.115, 6.568, 2.317], [7.363, 3.362, 6.239], [4.435, 0.688, 0.582], [1.359, 5.847, 7.964], [6.074, 7.665, 4.123], [1.448, 8.43, 9.17], [8.979, 0.723, 5.867], [10.916, 8.169, 6.738], [10.253, 10.499, 8.882], [3.582, 9.359, 1.587], [4.562, 8.767, 10.157], [6.86, 6.131, 9.575], [0.799, 1.847, 4.462], [2.76, 9.788, 7.278], [4.98, 0.82, 8.631], [7.991, 6.253, 6.778], [1.083, 9.576, 0.809], [0.585, 6.894, 1.183], [2.38, 7.679, 5.33]], "Y": [[2.551, 7.992, 0.176], [4.806, 3.947, 5.126], [5.699, 7.806, 8.664], [7.657, 9.955, 6.6], [1.967, 10.686, 5.045], [3.559, 5.051, 8.51], [2.104, 5.017, 0.933], [9.502, 7.317, 8.361]]}}, "run_times": ["melt and quench on the learned potential PET-MAD-S 1.6 (with VASP's single points, to correct its pressure), 5 runs (99 to 104 atoms): 6,372 to 11,958 s each on 4 vCPUs (AMD EPYC).", "r²SCAN+rVV10 relaxation in VASP, 6 runs (99 to 104 atoms): 289 to 849 s each on 16 vCPUs (AMD EPYC, Intel Xeon).", "r²SCAN response to a field in VASP, 4 runs (99 to 104 atoms): 1,020 to 3,837 s each on 16 vCPUs (AMD EPYC, Intel Xeon).", "r²SCAN+rVV10 force constants in VASP, 4 runs (99 to 104 atoms): 550 to 1,781 s each on 16 vCPUs (AMD EPYC, Intel Xeon).", "r²SCAN+rVV10 elastic constants in VASP, 6 runs (99 to 104 atoms): 913 to 2,178 s each on 16 vCPUs (AMD EPYC, Intel Xeon).", "HSE06 levels in VASP, 4 runs (99 to 104 atoms): 260 to 410 s each on 16 vCPUs (AMD EPYC, Intel Xeon).", "r²SCAN optical spectrum in VASP, 4 runs (99 to 104 atoms): 723 to 1,056 s each on 16 vCPUs (AMD EPYC, Intel Xeon).", "melt and quench on the learned potential PET-MAD-S 1.6 (99 atoms): 3,695 s on 4 vCPUs (Intel Xeon)."]}